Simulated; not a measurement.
{"subject": "Diffusion of Ag along the Σ13 (320)[001] symmetric tilt boundary of Cu (fcc)", "series": ["Solutes and the host's own atoms diffusing along the Σ13 (320)[001] symmetric tilt boundary of Cu (fcc), in which the moving element changes", "Diffusion of Ag along grain boundaries of Cu (fcc), in which the boundary changes", "Diffusion of Ag along the Σ13 (320)[001] symmetric tilt boundary of metals, in which the host changes"], "method": "Plane-wave PAW r²SCAN, at a cutoff of 450 eV, with no spin–orbit coupling, zero-point energy, tunnelling or entropy. The periodic cell has 150 sites and one defect, 8.4 Å from its images. Its size is fixed, as are the atoms at its second boundary, 12.6 Å away. The perfect crystal's cell has 108 sites, and meshes that are about as dense. A learned potential proposed the defect's forms and the hops between them, some of several atoms at once, within about 4.5 Å of the boundary. An optimiser of ours then relaxed on r²SCAN's forces the forms that might be lowest, and the forms and saddles of the lowest routes, aiming at 0.03 eV/Å, on 6 k-points and with a Gaussian smearing of 0.25 eV. Those runs had no spin. It passed by those of the host's hops that the potential, corrected by the case's DFT results, put about 0.3 eV or more under their route's top. Hops in which atoms pass from site to site in a ring round the cell were left out. Each relaxed hop was traced from end to end, in steps that move no atom by more than about 1 Å, so a short one may have no points but its ends and its top. No frequencies were calculated. Each energy is a single point on 35 k-points, with a search for lower electronic states, extrapolated from a smearing of 0.15 eV. There the program solves a few k-points and interpolates to the rest, and the search's trials take a coarser mesh. The other methods are such single points on r²SCAN's deciding structures, on 35 k-points, scaled to their own volume of Cu: PBEsol (360 eV, lengths × 0.9964) and RPBE (360 eV, lengths × 1.0269). Lengths, charges and moments are r²SCAN's. A route is a chain of hops that carries Ag on without end, at least partly along the named direction, and its migration barrier is its highest point over that defect's lowest form. A guest and its vacancy or extra atom travel together, within about half the cell's width, so routes on which they part are left out. Each activation energy counts from the lowest state in its own cell, so where the boundary binds the mover it can have a higher one than the crystal and still carry more. An activation energy adds the cost of forming that defect from the lowest state of Ag in the same cell, with the host's atoms taken from or given to the perfect crystal.", "known_errors": "In random cases without a gap, a second search, twice as hard and on another potential, changed the easiest direction's value by 0.03 eV on average (2% of the mean value), and by over 0.1 eV in 4 of 32, and the other direction's by 0.02 eV on average (1% of the mean value), and by over 0.1 eV in 3 of 32. In tests, mostly of metals' grain boundaries, a new search in a cell of about twice the area changed the easiest direction's value by 0.15 eV on average (8% of the mean value), and by over 0.1 eV in 7 of 12, and the other direction's by 0.13 eV on average (6% of the mean value), and by over 0.1 eV in 3 of 11. One ordered boundary or interface at 0 K isn't a real one, which is more disordered and has many routes.", "lab_check": "This sort missed its lab check, of activation energies in metals. Differences between guests in one metal were off by 0.41 eV, or 148% of their measured size. Differences between metals' self-diffusion were off by 0.50 eV, or 54% of their measured size. Most guests' measurements are of the triple product, which includes segregation, and were compared with the route's top over the guest in the perfect crystal. The median of three of our higher-energy boundaries stood for a polycrystal. Each was taken in its easiest direction, though a real polycrystal needs the harder ones too.", "clean_boundary": {"method": "r²SCAN", "crystal": "fcc", "sigma": 13, "disorientation_deg": 22.62, "energy_J_m2": 0.842, "excess_volume_A": 0.23, "work_of_separation_J_m2": 3.01, "roomiest_hole_radius_A": 1.97, "roomiest_hole_radius_in_the_bulk_A": 1.79, "repeat_in_coincidence_cells": 1, "found_by": "A search of 3,648 trials on interatomic potentials, ranked by the learned PET-MAD, varied the grains' slide, the boundary's number of atoms and its repeat, at the crystal's composition. r²SCAN relaxed the lowest candidates, and this is the lowest of those that ended soundly, or the simplest that ties with it. Another form lies within 3% of its energy."}, "doubts": ["Some of these results are doubtful; see the notes after them."], "in_the_perfect_crystal": [{"defect": "Ag on a site", "searched": {"PET-MAD": {"starts": 5, "forms": 1}, "r²SCAN": {"forms": 1}}, "forms": [{"form": "A", "Ag": {"neighbours_A": {"Cu": [2.59, 2.59, 2.59, 2.59, 2.59, 2.59, 2.59, 2.59, 2.59, 2.59, 2.59, 2.59]}, "next_atom_beyond_those_A": 3.57, "Voronoi_volume_A3": 12.3, "from_the_nearest_Cu_site_A": 0.0, "Bader_charge_e": -0.17}, "over_the_lowest_form_eV": {"r²SCAN": 0.0}}], "lowest_form_over_the_lowest_state_of_Ag_here_eV": {"r²SCAN": 0.0, "PBEsol": 0.0, "RPBE": 0.0}}, {"defect": "Ag in place of Cu, with one Cu vacancy", "searched": {"PET-MAD": {"starts": 20, "forms": 6, "paths": 13}, "r²SCAN": {"forms": 2, "paths": 2, "further_tops_looked_at": 1}}, "forms": [{"form": "A", "Ag": {"neighbours_A": {"Cu": [2.55, 2.55, 2.55, 2.55, 2.59, 2.59, 2.63, 2.64, 2.64, 2.64, 2.69]}, "next_atom_beyond_those_A": 3.43, "Voronoi_volume_A3": 13.5, "from_the_nearest_Cu_site_A": 0.14, "Bader_charge_e": -0.15}, "emptiest_Cu_site_before_it_was_emptied": {"neighbours_A": {"Cu": [2.53, 2.53, 2.53, 2.53, 2.53, 2.53, 2.53, 2.53, 2.53, 2.53, 2.53, 2.53]}, "next_atom_beyond_those_A": 3.58, "Voronoi_volume_A3": 11.4}, "nearest_atom_to_that_site_now_A": 2.38, "Ag_to_that_A": 2.38, "over_the_lowest_form_eV": {"r²SCAN": 0.0}}, {"form": "B", "Ag": {"neighbours_A": {"Cu": [2.58, 2.59, 2.59, 2.59, 2.59, 2.59, 2.6, 2.6, 2.6, 2.6, 2.6, 2.6]}, "next_atom_beyond_those_A": 3.56, "Voronoi_volume_A3": 12.3, "from_the_nearest_Cu_site_A": 0.02, "Bader_charge_e": -0.17}, "emptiest_Cu_site_before_it_was_emptied": {"neighbours_A": {"Cu": [2.53, 2.53, 2.53, 2.53, 2.53, 2.53, 2.53, 2.53, 2.53, 2.53, 2.53, 2.53]}, "next_atom_beyond_those_A": 3.58, "Voronoi_volume_A3": 11.4}, "nearest_atom_to_that_site_now_A": 2.45, "Ag_to_that_A": 4.36, "over_the_lowest_form_eV": {"r²SCAN": 0.15}}], "lowest_form_over_the_lowest_state_of_Ag_here_eV": {"r²SCAN": 1.0, "PBEsol": 1.11, "RPBE": 0.87}, "main_hops": [{"hop": 1, "between_forms": ["A", "A"], "atoms_that_move_A": [["Ag", 2.24]], "Ag_at_the_top": {"neighbours_A": {"Cu": [2.44, 2.44, 2.44, 2.44, 2.77, 2.77, 2.77, 2.77]}, "next_atom_beyond_those_A": 3.3, "Voronoi_volume_A3": 15.3, "Bader_charge_e": -0.05}, "top_over_its_two_ends_eV": {"r²SCAN": [0.63, 0.63]}, "top_over_the_lowest_form_eV": {"r²SCAN": 0.63}}, {"hop": 2, "between_forms": ["A", "B"], "atoms_that_move_A": [["Cu", 2.43]], "Cu_at_the_top": {"neighbours_A": {"Cu": [2.34, 2.34, 2.34, 2.34]}, "next_atom_beyond_those_A": 2.72, "Voronoi_volume_A3": 14.4, "Bader_charge_e": 0.08}, "top_over_its_two_ends_eV": {"r²SCAN": [0.8, 0.65]}, "top_over_the_lowest_form_eV": {"r²SCAN": 0.8}}], "lowest_route_in_any_direction": {"hops_in_a_repeat": 7, "repeat_A": 2.53, "highest_hop": 2, "migration_barrier_eV": {"r²SCAN": 0.8, "PBEsol": 0.81, "RPBE": 0.69}}}, {"defect": "Ag as an interstitial, or on a site beside an interstitial Cu atom", "not_calculated": "The learned potential put this defect's forms, and any routes that it found, over 1 eV above another's."}], "at_the_boundary": [{"defect": "Ag on a site", "searched": {"PET-MAD": {"starts": 26, "forms": 11}, "r²SCAN": {"forms": 1}}, "forms": [{"form": "A", "Ag": {"height_A": 0.0, "neighbours_A": {"Cu": [2.7, 2.7, 2.71, 2.71, 2.71, 2.71, 2.71, 2.71, 2.72, 2.72, 2.76, 2.83, 2.83]}, "next_atom_beyond_those_A": 3.55, "Voronoi_volume_A3": 14.3, "from_the_nearest_Cu_site_A": 0.05, "Bader_charge_e": -0.09}, "over_the_lowest_form_eV": {"r²SCAN": 0.0}}], "lowest_form_over_the_lowest_state_of_Ag_here_eV": {"r²SCAN": 0.0, "PBEsol": 0.0, "RPBE": 0.0}}, {"defect": "Ag in place of Cu, with one Cu vacancy", "searched": {"PET-MAD": {"starts": 207, "forms": 161, "paths": 196}, "r²SCAN": {"forms": 15, "paths": 10, "further_tops_looked_at": 7}}, "forms": [{"form": "A", "Ag": {"height_A": 1.28, "neighbours_A": {"Cu": [2.52, 2.59, 2.64, 2.67, 2.7, 2.72, 2.74, 2.79, 2.88, 2.89, 2.95, 3.01, 3.03, 3.1, 3.28]}, "next_atom_beyond_those_A": 3.82, "Voronoi_volume_A3": 14.6, "from_the_nearest_Cu_site_A": 0.58, "Bader_charge_e": -0.07}, "emptiest_Cu_site_before_it_was_emptied": {"height_A": 1.13, "neighbours_A": {"Cu": [2.27, 2.36, 2.41, 2.41, 2.45, 2.45, 2.51, 2.51, 2.53, 2.68]}, "next_atom_beyond_those_A": 3.32, "Voronoi_volume_A3": 11.3}, "nearest_atom_to_that_site_now_A": 1.86, "Ag_to_that_A": 1.97, "over_the_lowest_form_eV": {"r²SCAN": 0.0}}, {"form": "B", "Ag": {"height_A": 0.02, "neighbours_A": {"Cu": [2.66, 2.67, 2.68, 2.69, 2.71, 2.72, 2.73, 2.73, 2.73, 2.74, 2.76, 2.79, 2.83]}, "next_atom_beyond_those_A": 3.5, "Voronoi_volume_A3": 14.1, "from_the_nearest_Cu_site_A": 0.04, "Bader_charge_e": -0.1}, "emptiest_Cu_site_before_it_was_emptied": {"height_A": 1.13, "neighbours_A": {"Cu": [2.27, 2.36, 2.41, 2.41, 2.45, 2.45, 2.51, 2.51, 2.53, 2.68]}, "next_atom_beyond_those_A": 3.32, "Voronoi_volume_A3": 11.3}, "nearest_atom_to_that_site_now_A": 1.78, "Ag_to_that_A": 4.46, "over_the_lowest_form_eV": {"r²SCAN": 0.02}}, {"form": "C", "Ag": {"height_A": 0.13, "neighbours_A": {"Cu": [2.52, 2.52, 2.57, 2.68, 2.68, 2.75, 2.75, 2.87, 3.0, 3.02, 3.02]}, "next_atom_beyond_those_A": 3.16, "Voronoi_volume_A3": 15.0, "from_the_nearest_Cu_site_A": 1.01, "Bader_charge_e": -0.06}, "emptiest_Cu_site_before_it_was_emptied": {"height_A": 1.13, "neighbours_A": {"Cu": [2.27, 2.36, 2.41, 2.41, 2.45, 2.45, 2.51, 2.51, 2.53, 2.68]}, "next_atom_beyond_those_A": 3.32, "Voronoi_volume_A3": 11.3}, "nearest_atom_to_that_site_now_A": 1.27, "Ag_to_that_A": 1.27, "over_the_lowest_form_eV": {"r²SCAN": 0.09}}, {"form": "D", "Ag": {"height_A": 0.08, "neighbours_A": {"Cu": [2.47, 2.51, 2.53, 2.55, 2.55, 2.56, 2.6, 2.62, 2.63, 2.77, 2.86]}, "next_atom_beyond_those_A": 3.31, "Voronoi_volume_A3": 13.0, "from_the_nearest_Cu_site_A": 0.17, "Bader_charge_e": -0.17}, "emptiest_Cu_site_before_it_was_emptied": {"height_A": 1.13, "neighbours_A": {"Cu": [2.27, 2.36, 2.41, 2.41, 2.45, 2.45, 2.51, 2.51, 2.53, 2.68]}, "next_atom_beyond_those_A": 3.32, "Voronoi_volume_A3": 11.3}, "nearest_atom_to_that_site_now_A": 1.87, "Ag_to_that_A": 2.34, "over_the_lowest_form_eV": {"r²SCAN": 0.58}}, {"form": "E", "Ag": {"height_A": 0.97, "neighbours_A": {"Cu": [2.38, 2.48, 2.5, 2.5, 2.57, 2.59, 2.61, 2.61, 2.66, 2.68]}, "next_atom_beyond_those_A": 3.22, "Voronoi_volume_A3": 12.8, "from_the_nearest_Cu_site_A": 0.32, "Bader_charge_e": -0.18}, "emptiest_Cu_site_before_it_was_emptied": {"height_A": 1.13, "neighbours_A": {"Cu": [2.27, 2.36, 2.41, 2.41, 2.45, 2.45, 2.51, 2.51, 2.53, 2.68]}, "next_atom_beyond_those_A": 3.32, "Voronoi_volume_A3": 11.3}, "nearest_atom_to_that_site_now_A": 1.79, "Ag_to_that_A": 4.12, "over_the_lowest_form_eV": {"r²SCAN": 0.77}}, {"form": "F", "Ag": {"height_A": 1.17, "neighbours_A": {"Cu": [2.39, 2.43, 2.47, 2.51, 2.57, 2.6, 2.63, 2.65, 2.65, 2.77, 2.93]}, "next_atom_beyond_those_A": 3.53, "Voronoi_volume_A3": 12.7, "from_the_nearest_Cu_site_A": 0.26, "Bader_charge_e": -0.21}, "emptiest_Cu_site_before_it_was_emptied": {"height_A": 1.13, "neighbours_A": {"Cu": [2.27, 2.36, 2.41, 2.41, 2.45, 2.45, 2.51, 2.51, 2.53, 2.68]}, "next_atom_beyond_those_A": 3.32, "Voronoi_volume_A3": 11.3}, "nearest_atom_to_that_site_now_A": 1.75, "Ag_to_that_A": 3.5, "host_atoms_well_off_their_sites": 1, "over_the_lowest_form_eV": {"r²SCAN": 0.78}}, {"form": "G", "Ag": {"height_A": 0.15, "neighbours_A": {"Cu": [2.52, 2.52, 2.55, 2.57, 2.59, 2.64, 2.65, 2.65, 2.74, 2.76]}, "next_atom_beyond_those_A": 3.09, "Voronoi_volume_A3": 14.6, "from_the_nearest_Cu_site_A": 0.35, "Bader_charge_e": -0.11}, "emptiest_Cu_site_before_it_was_emptied": {"height_A": 1.27, "neighbours_A": {"Cu": [2.47, 2.49, 2.49, 2.51, 2.51, 2.53, 2.54, 2.59, 2.62, 2.62, 2.65, 2.65]}, "next_atom_beyond_those_A": 3.49, "Voronoi_volume_A3": 11.8}, "nearest_atom_to_that_site_now_A": 2.17, "Ag_to_that_A": 2.17, "over_the_lowest_form_eV": {"r²SCAN": 1.27}}, {"form": "H", "Ag": {"height_A": 0.99, "neighbours_A": {"Cu": [2.34, 2.47, 2.49, 2.52, 2.59, 2.61, 2.64, 2.65, 2.75]}, "next_atom_beyond_those_A": 3.26, "Voronoi_volume_A3": 14.3, "from_the_nearest_Cu_site_A": 0.28, "Bader_charge_e": -0.15}, "emptiest_Cu_site_before_it_was_emptied": {"height_A": 0.0, "neighbours_A": {"Cu": [2.47, 2.47, 2.49, 2.49, 2.49, 2.49, 2.51, 2.51, 2.51, 2.51, 2.67]}, "next_atom_beyond_those_A": 3.33, "Voronoi_volume_A3": 11.8}, "nearest_atom_to_that_site_now_A": 2.25, "Ag_to_that_A": 2.25, "over_the_lowest_form_eV": {"r²SCAN": 1.46}}], "main_hops": [{"hop": 1, "between_forms": ["A", "F"], "atoms_that_move_A": [["Cu", 1.87], ["Ag", 1.76]], "Ag_at_the_top": {"height_A": 1.19, "neighbours_A": {"Cu": [2.42, 2.44, 2.52, 2.52, 2.55, 2.57, 2.62, 2.73, 2.98]}, "next_atom_beyond_those_A": 3.08, "Voronoi_volume_A3": 13.9, "Bader_charge_e": -0.15}, "top_over_its_two_ends_eV": {"r²SCAN": [0.92, 0.14]}, "top_over_the_lowest_form_eV": {"r²SCAN": 0.92}}, {"hop": 2, "between_forms": ["C", "E"], "atoms_that_move_A": [["Cu", 2.32], ["Cu", 1.95], ["Ag", 0.84]], "Ag_at_the_top": {"height_A": 0.89, "neighbours_A": {"Cu": [2.42, 2.51, 2.52, 2.55, 2.55, 2.58, 2.59, 2.62, 2.63, 2.64]}, "next_atom_beyond_those_A": 3.31, "Voronoi_volume_A3": 12.9, "Bader_charge_e": -0.17}, "top_over_its_two_ends_eV": {"r²SCAN": [0.99, 0.31]}, "top_over_the_lowest_form_eV": {"r²SCAN": 1.08}}, {"hop": 3, "between_forms": ["H", "D"], "atoms_that_move_A": [["Ag", 2.08]], "Ag_at_the_top": {"height_A": 0.99, "neighbours_A": {"Cu": [2.34, 2.47, 2.49, 2.52, 2.59, 2.61, 2.64, 2.65, 2.75]}, "next_atom_beyond_those_A": 3.26, "Voronoi_volume_A3": 14.3, "Bader_charge_e": -0.15}, "top": "Its higher end, as no barrier was found between the two.", "top_over_its_two_ends_eV": {"r²SCAN": [0.0, 0.88]}, "top_over_the_lowest_form_eV": {"r²SCAN": 1.46}}, {"hop": 4, "between_forms": ["one that isn't listed", "one that isn't listed"], "atoms_that_move_A": [["Cu", 2.73], ["Cu", 0.93], ["Cu", 0.92], ["Cu", 0.9], ["Ag", 0.83]], "Ag_at_the_top": {"height_A": 1.33, "neighbours_A": {"Cu": [2.5, 2.51, 2.58, 2.61, 2.65, 2.69, 2.73, 2.74, 2.92, 3.01, 3.02, 3.05, 3.06]}, "next_atom_beyond_those_A": 3.25, "Voronoi_volume_A3": 14.7, "Bader_charge_e": -0.08}, "top_over_the_lowest_form_eV": {"r²SCAN": 1.48}}, {"hop": 5, "between_forms": ["H", "E"], "atoms_that_move_A": [["Cu", 2.47]], "Cu_at_the_top": {"height_A": 1.09, "neighbours_A": {"Cu": [2.26, 2.36, 2.39, 2.4, 2.44, 2.46, 2.48, 2.57]}, "next_atom_beyond_those_A": 2.91, "Voronoi_volume_A3": 12.7, "Bader_charge_e": -0.04}, "top_over_its_two_ends_eV": {"r²SCAN": [0.06, 0.74]}, "top_over_the_lowest_form_eV": {"r²SCAN": 1.51}}, {"hop": 6, "between_forms": ["D", "G"], "atoms_that_move_A": [["Cu", 2.69]], "Cu_at_the_top": {"height_A": 1.37, "neighbours_A": {"Cu": [2.29, 2.35, 2.37, 2.37, 2.39, 2.56, 2.62, 2.62], "Ag": [2.44]}, "next_atom_beyond_those_A": 3.05, "Voronoi_volume_A3": 12.5, "Bader_charge_e": -0.03}, "top_over_its_two_ends_eV": {"r²SCAN": [0.95, 0.25]}, "top_over_the_lowest_form_eV": {"r²SCAN": 1.53}}], "lowest_route_along_[001]": {"hops_in_a_repeat": 8, "repeat_A": {"[001]": 3.58, "[2-30]": 0.0}, "highest_hop": 2, "migration_barrier_eV": {"r²SCAN": 1.08, "PBEsol": 1.11, "RPBE": 0.92}}, "lowest_route_along_[2-30]": {"hops_in_a_repeat": 15, "repeat_A": {"[001]": 1.79, "[2-30]": 6.45}, "highest_hop": 6, "migration_barrier_eV": {"r²SCAN": 1.53, "PBEsol": 1.61, "RPBE": 1.31}}}, {"defect": "Ag as an interstitial, or on a site beside an interstitial Cu atom", "searched": {"PET-MAD": {"starts": 144, "forms": 83, "paths": 519}, "r²SCAN": {"forms": 19, "paths": 12, "further_tops_looked_at": 7}}, "forms": [{"form": "A", "Ag": {"height_A": 0.0, "neighbours_A": {"Cu": [2.7, 2.7, 2.71, 2.71, 2.72, 2.72, 2.72, 2.73, 2.75, 2.75, 2.82, 2.89, 2.89, 3.26, 3.27]}, "next_atom_beyond_those_A": 3.94, "Voronoi_volume_A3": 14.5, "from_the_nearest_Cu_site_A": 0.11, "Bader_charge_e": -0.07}, "Cu_atom_farthest_off_a_site": {"height_A": 0.0, "neighbours_A": {"Cu": [2.24, 2.24, 2.4, 2.4, 2.48, 2.48, 2.49, 2.49, 2.58, 2.75, 2.75]}, "next_atom_beyond_those_A": 3.42, "Voronoi_volume_A3": 10.8, "from_the_nearest_Cu_site_A": 1.75}, "Ag_to_that_A": 5.4, "host_atoms_well_off_their_sites": 1, "over_the_lowest_form_eV": {"r²SCAN": 0.0}}, {"form": "B", "Ag": {"height_A": 0.0, "neighbours_A": {"Cu": [2.49, 2.59, 2.59, 2.66, 2.66, 2.68, 2.74, 2.74, 2.79, 2.79, 2.88, 2.88, 3.15, 3.15, 3.3]}, "next_atom_beyond_those_A": 3.85, "Voronoi_volume_A3": 14.0, "from_the_nearest_Cu_site_A": 0.24, "Bader_charge_e": -0.09}, "Cu_atom_farthest_off_a_site": {"height_A": 0.0, "neighbours_A": {"Cu": [2.24, 2.25, 2.38, 2.38, 2.41, 2.46, 2.46, 2.46], "Ag": [2.49]}, "next_atom_beyond_those_A": 3.03, "Voronoi_volume_A3": 10.8, "from_the_nearest_Cu_site_A": 1.8}, "Ag_to_that_A": 2.49, "host_atoms_well_off_their_sites": 1, "over_the_lowest_form_eV": {"r²SCAN": 0.24}}, {"form": "C", "Ag": {"height_A": 1.14, "neighbours_A": {"Cu": [2.42, 2.48, 2.49, 2.53, 2.58, 2.6, 2.61, 2.62, 2.64, 2.66, 2.7]}, "next_atom_beyond_those_A": 3.21, "Voronoi_volume_A3": 12.6, "from_the_nearest_Cu_site_A": 0.14, "Bader_charge_e": -0.17}, "Cu_atom_farthest_off_a_site": {"height_A": 0.02, "neighbours_A": {"Cu": [2.25, 2.27, 2.37, 2.42, 2.49, 2.5, 2.58, 2.66, 2.69, 2.69], "Ag": [2.58]}, "next_atom_beyond_those_A": 3.49, "Voronoi_volume_A3": 11.1, "from_the_nearest_Cu_site_A": 1.72}, "Ag_to_that_A": 2.58, "host_atoms_well_off_their_sites": 1, "over_the_lowest_form_eV": {"r²SCAN": 0.83}}, {"form": "D", "Ag": {"height_A": 0.0, "neighbours_A": {"Cu": [2.35, 2.36, 2.5, 2.5, 2.62, 2.62, 2.62, 2.62, 2.67, 2.67, 2.75]}, "next_atom_beyond_those_A": 3.55, "Voronoi_volume_A3": 12.2, "from_the_nearest_Cu_site_A": 1.74, "Bader_charge_e": -0.2}, "over_the_lowest_form_eV": {"r²SCAN": 1.05}}, {"form": "E", "Ag": {"height_A": 0.06, "neighbours_A": {"Cu": [2.46, 2.5, 2.57, 2.6, 2.6, 2.62, 2.64, 2.64, 2.65, 2.71]}, "next_atom_beyond_those_A": 3.21, "Voronoi_volume_A3": 13.9, "from_the_nearest_Cu_site_A": 0.1, "Bader_charge_e": -0.14}, "Cu_atom_farthest_off_a_site": {"height_A": 0.01, "neighbours_A": {"Cu": [2.26, 2.26, 2.42, 2.43, 2.5, 2.5, 2.5, 2.54, 2.6, 2.63, 2.67]}, "next_atom_beyond_those_A": 3.45, "Voronoi_volume_A3": 11.0, "from_the_nearest_Cu_site_A": 1.74}, "Ag_to_that_A": 4.1, "host_atoms_well_off_their_sites": 2, "over_the_lowest_form_eV": {"r²SCAN": 1.46}}], "main_hops": [{"hop": 1, "between_forms": ["D", "B"], "atoms_that_move_A": [["Cu", 1.9], ["Ag", 1.81]], "Ag_at_the_top": {"height_A": 0.0, "neighbours_A": {"Cu": [2.39, 2.39, 2.44, 2.53, 2.54, 2.61, 2.61, 2.61]}, "next_atom_beyond_those_A": 3.18, "Voronoi_volume_A3": 13.4, "Bader_charge_e": -0.16}, "top_over_its_two_ends_eV": {"r²SCAN": [0.25, 1.06]}, "top_over_the_lowest_form_eV": {"r²SCAN": 1.3}}, {"hop": 2, "between_forms": ["E", "C"], "atoms_that_move_A": [["Cu", 2.6], ["Ag", 2.5], ["Cu", 1.77], ["Cu", 0.96]], "Ag_at_the_top": {"height_A": 0.24, "neighbours_A": {"Cu": [2.39, 2.48, 2.51, 2.56, 2.6, 2.64, 2.69, 2.8, 2.87]}, "next_atom_beyond_those_A": 3.08, "Voronoi_volume_A3": 14.6, "Bader_charge_e": -0.1}, "top_over_its_two_ends_eV": {"r²SCAN": [0.48, 1.11]}, "top_over_the_lowest_form_eV": {"r²SCAN": 1.94}}], "lowest_route_along_[001]": {"hops_in_a_repeat": 3, "repeat_A": {"[001]": 3.58, "[2-30]": 0.0}, "highest_hop": 1, "migration_barrier_eV": {"r²SCAN": 1.3, "PBEsol": 1.34, "RPBE": 1.11}}, "lowest_route_along_[2-30]": {"hops_in_a_repeat": 8, "repeat_A": {"[001]": 1.79, "[2-30]": 6.45}, "highest_hop": 2, "migration_barrier_eV": {"r²SCAN": 1.94, "PBEsol": 2.01, "RPBE": 1.67}}}], "result": {"in the perfect crystal": {"carried_in_r²SCAN_by": "Ag in place of Cu, with one Cu vacancy", "activation_energy_eV": {"r²SCAN": 1.8, "PBEsol": 1.92, "RPBE": 1.56}}, "along [001]": {"carried_in_r²SCAN_by": "Ag in place of Cu, with one Cu vacancy", "activation_energy_eV": {"r²SCAN": 1.34, "PBEsol": 1.36, "RPBE": 1.13}}, "along [2-30]": {"carried_in_r²SCAN_by": "Ag in place of Cu, with one Cu vacancy", "activation_energy_eV": {"r²SCAN": 1.79, "PBEsol": 1.86, "RPBE": 1.52}}, "segregation_energy_eV_negative_if_bound": {"r²SCAN": -0.68, "PBEsol": -0.65, "RPBE": -0.56}, "easiest_top_over_the_lowest_state_in_the_perfect_crystal_eV": {"r²SCAN": 0.67, "PBEsol": 0.72, "RPBE": 0.56}, "easiest_direction_less_the_perfect_crystal_eV": {"r²SCAN": -0.46, "PBEsol": -0.56, "RPBE": -0.43}, "agreement": "The methods agree on the sign. In r²SCAN, PBEsol and RPBE the activation energy is lower along the boundary. They span 0.13 eV, or 23% of the largest.", "with_the_segregation_energy_counted": {"about": "That difference plus the segregation energy is the change in the activation energy of the flux of Ag, while it's dilute and in equilibrium with the perfect crystal. A strongly bound one soon fills its sites, and then gains less.", "easiest_direction_less_the_perfect_crystal_eV": {"r²SCAN": -1.13, "PBEsol": -1.2, "RPBE": -0.99}, "agreement": "The methods agree on the sign. In r²SCAN, PBEsol and RPBE that flux has a lower activation energy along the boundary. They span 0.21 eV, or 17% of the largest."}, "log10_rates": {"about": "The common logarithm of (kT/h) exp(−E/kT), per second, with that activation energy as E. The prefactor is assumed, and entropies and correlation are left out, so it may be off by a few powers of ten.", "at_100_C": {"easiest direction": {"r²SCAN": -5.2, "PBEsol": -5.5, "RPBE": -2.4, "spread": 3.1}, "perfect crystal": {"r²SCAN": -11.4, "PBEsol": -13.0, "RPBE": -8.2, "spread": 4.8}}, "at_400_C": {"easiest direction": {"r²SCAN": 3.1, "PBEsol": 3.0, "RPBE": 4.7, "spread": 1.7}, "perfect crystal": {"r²SCAN": -0.3, "PBEsol": -1.2, "RPBE": 1.5, "spread": 2.7}}}}, "structures": {"of": "Ag in place of Cu, with one Cu vacancy, at the boundary, relaxed in r²SCAN", "cell_A": [[5.3635, 6.4461, 0.0], [-5.3635, 6.4461, 0.0], [0.0, 0.0, 25.2424]], "boundary_at_z_A": 12.62, "symbols": "Cu Cu Cu Cu Cu Cu Cu Cu Cu Cu Cu Cu Cu Cu Cu Cu Cu Cu Cu Cu Cu Cu Cu Cu Cu Cu Cu Cu Cu Cu Cu Cu Cu Cu Cu Cu Cu Cu Cu Cu Cu Cu Cu Cu Cu Cu Cu Cu Cu Cu Cu Cu Cu Cu Cu Cu Cu Cu Cu Cu Cu Cu Cu Cu Cu Cu Cu Cu Cu Cu Cu Cu Cu Cu Cu Cu Cu Cu Cu Cu Cu Cu Cu Cu Cu Cu Cu Cu Cu Cu Cu Cu Cu Cu Cu Cu Cu Cu Cu Cu Cu Cu Cu Cu Cu Cu Cu Cu Cu Cu Cu Cu Cu Cu Cu Cu Cu Cu Cu Cu Cu Cu Cu Cu Cu Cu Cu Cu Cu Cu Cu Cu Cu Cu Cu Cu Cu Cu Cu Cu Cu Cu Cu Cu Cu Cu Cu Cu Ag", "lowest_form_A": [[-0.0, 8.95, 0.0], [1.79, 12.72, 0.0], [-0.0, 11.37, 1.13], [1.79, 7.45, 1.27], [1.79, 9.88, 1.74], [1.79, 9.88, 23.51], [1.79, 7.45, 23.97], [-0.0, 11.37, 24.11], [1.79, 2.5, 0.0], [3.58, 6.27, 0.0], [1.79, 4.93, 1.13], [3.58, 1.01, 1.27], [3.58, 3.43, 1.74], [3.58, 3.43, 23.51], [3.58, 1.01, 23.97], [1.79, 4.93, 24.11], [3.58, 8.95, 0.0], [5.36, 12.72, 0.0], [3.58, 11.37, 1.13], [5.36, 7.45, 1.27], [5.36, 9.88, 1.74], [5.36, 9.88, 23.51], [5.36, 7.45, 23.97], [3.58, 11.37, 24.11], [1.79, 12.39, 2.46], [0.0, 8.44, 2.72], [0.0, 10.85, 3.45], [1.79, 6.92, 3.82], [1.79, 9.37, 4.3], [1.79, 11.86, 4.89], [0.01, 7.89, 5.28], [0.01, 10.35, 5.87], [-1.77, 6.39, 6.33], [1.79, 8.86, 6.81], [1.79, 11.33, 7.37], [0.03, 7.36, 7.76], [0.04, 9.84, 8.38], [-0.01, 12.3, 8.8], [1.79, 8.34, 9.32], [1.79, 10.84, 9.91], [0.02, 6.79, 10.16], [0.01, 11.92, 11.36], [1.8, 5.42, 11.34], [0.01, 6.63, 12.56], [1.82, 10.69, 12.82], [1.8, 8.15, 13.34], [-0.03, 12.04, 13.91], [0.04, 9.59, 14.32], [0.06, 7.08, 14.98], [1.79, 11.05, 15.37], [1.79, 8.57, 15.9], [-0.03, 12.51, 16.41], [0.02, 10.03, 16.87], [0.03, 7.54, 17.45], [1.79, 11.5, 17.87], [1.79, 9.01, 18.41], [-1.77, 6.52, 18.91], [0.01, 10.47, 19.36], [0.01, 8.0, 19.95], [1.79, 11.96, 20.34], [1.79, 9.45, 20.93], [1.79, 7.0, 21.42], [0.0, 10.91, 21.79], [0.0, 8.47, 22.51], [1.79, 12.42, 22.79], [3.58, 5.94, 2.46], [1.79, 1.99, 2.72], [1.79, 4.4, 3.45], [3.58, 0.49, 3.83], [3.58, 2.93, 4.29], [3.58, 5.4, 4.9], [1.79, 1.46, 5.26], [1.79, 3.9, 5.88], [-0.01, -0.06, 6.32], [3.59, 2.42, 6.77], [3.59, 4.85, 7.38], [1.79, 0.93, 7.72], [1.79, 3.39, 8.38], [1.8, 5.82, 8.82], [3.6, 1.94, 9.16], [3.64, 4.34, 9.95], [1.75, 0.45, 10.15], [1.84, 2.98, 10.94], [3.55, 1.38, 11.42], [1.76, 0.32, 12.62], [3.55, 4.06, 12.66], [3.62, 1.68, 13.68], [1.79, 5.56, 13.87], [1.78, 3.11, 14.34], [1.79, 0.64, 15.04], [3.57, 4.54, 15.33], [3.6, 2.12, 16.01], [1.78, 6.02, 16.41], [1.79, 3.56, 16.88], [1.79, 1.1, 17.48], [3.57, 5.03, 17.86], [3.59, 2.56, 18.45], [-0.01, 0.08, 18.91], [1.79, 4.01, 19.36], [1.79, 1.56, 19.96], [3.57, 5.5, 20.34], [3.58, 3.01, 20.94], [3.58, 0.55, 21.41], [1.79, 4.46, 21.79], [1.79, 2.03, 22.51], [3.58, 5.97, 22.79], [5.36, 12.38, 2.46], [3.57, 8.44, 2.72], [3.57, 10.85, 3.45], [5.36, 6.93, 3.82], [5.36, 9.38, 4.29], [5.36, 11.84, 4.9], [3.56, 7.89, 5.27], [3.56, 10.35, 5.88], [1.78, 6.37, 6.32], [5.34, 8.87, 6.76], [5.35, 11.3, 7.41], [3.54, 7.36, 7.75], [3.54, 9.83, 8.4], [3.56, 12.3, 8.82], [5.34, 8.37, 9.14], [5.29, 10.71, 10.0], [3.55, 6.88, 10.18], [3.23, 9.25, 11.3], [3.54, 11.81, 11.37], [5.32, 8.04, 11.43], [3.57, 6.69, 12.56], [5.36, 10.45, 12.63], [5.33, 8.1, 13.71], [3.6, 12.06, 13.92], [3.54, 9.59, 14.31], [3.51, 7.07, 14.99], [5.36, 11.0, 15.32], [5.34, 8.57, 16.02], [3.61, 12.51, 16.41], [3.56, 10.03, 16.87], [3.55, 7.54, 17.45], [5.36, 11.47, 17.86], [5.35, 9.01, 18.45], [1.79, 6.51, 18.91], [3.57, 10.47, 19.36], [3.57, 8.0, 19.95], [5.36, 11.94, 20.34], [5.36, 9.45, 20.94], [5.36, 7.0, 21.41], [3.57, 10.91, 21.79], [3.57, 8.47, 22.51], [5.36, 12.41, 22.79], [0.28, 9.22, 11.34]], "top_of_the_easiest_route_A": [[0.0, 8.95, 0.0], [1.79, 12.72, 0.0], [0.0, 11.37, 1.13], [1.79, 7.45, 1.27], [1.79, 9.88, 1.74], [1.79, 9.88, 23.51], [1.79, 7.45, 23.97], [0.0, 11.37, 24.11], [1.79, 2.5, 0.0], [3.58, 6.27, 0.0], [1.79, 4.93, 1.13], [3.58, 1.01, 1.27], [3.58, 3.43, 1.74], [3.58, 3.43, 23.51], [3.58, 1.01, 23.97], [1.79, 4.93, 24.11], [3.58, 8.95, 0.0], [5.36, 12.72, 0.0], [3.58, 11.37, 1.13], [5.36, 7.45, 1.27], [5.36, 9.88, 1.74], [5.36, 9.88, 23.51], [5.36, 7.45, 23.97], [3.58, 11.37, 24.11], [1.79, 12.41, 2.45], [-0.0, 8.47, 2.73], [-0.0, 10.91, 3.45], [1.79, 7.0, 3.82], [1.78, 9.45, 4.3], [1.79, 11.94, 4.89], [-0.01, 8.0, 5.28], [-0.0, 10.47, 5.88], [-1.79, 6.51, 6.32], [1.78, 9.0, 6.79], [1.79, 11.47, 7.37], [-0.02, 7.54, 7.79], [-0.01, 10.01, 8.38], [0.02, 12.48, 8.82], [1.79, 8.56, 9.22], [1.8, 10.99, 9.91], [-0.05, 7.1, 10.26], [-0.08, 9.6, 10.94], [0.03, 12.01, 11.34], [-0.05, 6.75, 12.73], [1.89, 10.64, 12.57], [1.3, 8.67, 14.02], [-0.01, 11.72, 13.89], [-0.0, 6.9, 15.12], [1.79, 10.78, 15.32], [1.83, 8.34, 16.21], [-0.02, 12.3, 16.39], [-0.03, 9.82, 16.81], [-0.03, 7.38, 17.53], [1.76, 11.3, 17.85], [1.78, 8.88, 18.53], [-1.8, 6.37, 18.93], [-0.02, 10.34, 19.36], [-0.01, 7.89, 19.99], [1.78, 11.84, 20.35], [1.78, 9.38, 20.97], [1.79, 6.93, 21.42], [-0.01, 10.85, 21.8], [-0.0, 8.44, 22.53], [1.79, 12.38, 22.79], [3.58, 5.97, 2.45], [1.79, 2.02, 2.72], [1.79, 4.46, 3.44], [3.58, 0.55, 3.82], [3.58, 3.0, 4.31], [3.58, 5.51, 4.89], [1.8, 1.55, 5.28], [1.8, 4.02, 5.87], [0.01, 0.08, 6.32], [3.58, 2.56, 6.82], [3.58, 5.05, 7.37], [1.8, 1.08, 7.78], [1.8, 3.58, 8.34], [1.77, 6.07, 8.82], [3.56, 2.12, 9.31], [3.55, 4.58, 9.89], [1.81, 0.61, 10.24], [1.76, 3.13, 10.87], [1.71, 5.57, 11.34], [3.5, 1.68, 11.78], [1.8, 0.24, 12.68], [3.44, 4.17, 12.46], [4.38, 2.47, 13.87], [1.75, 5.48, 13.89], [1.9, 2.87, 14.12], [1.82, 0.4, 15.08], [3.53, 4.38, 15.3], [3.52, 1.89, 16.01], [1.78, 5.84, 16.46], [1.8, 3.39, 16.87], [1.78, 0.9, 17.51], [3.58, 4.86, 17.86], [3.56, 2.42, 18.45], [0.01, -0.07, 18.93], [1.8, 3.9, 19.37], [1.79, 1.44, 19.98], [3.58, 5.41, 20.35], [3.57, 2.92, 20.95], [3.57, 0.48, 21.43], [1.79, 4.41, 21.8], [1.79, 1.99, 22.53], [3.58, 5.94, 22.79], [5.36, 12.41, 2.45], [3.57, 8.47, 2.73], [3.57, 10.9, 3.44], [5.37, 7.0, 3.82], [5.37, 9.45, 4.29], [5.36, 11.94, 4.89], [3.58, 8.0, 5.28], [3.57, 10.46, 5.86], [1.78, 6.52, 6.32], [5.38, 9.01, 6.78], [5.37, 11.48, 7.35], [3.58, 7.54, 7.76], [3.58, 10.02, 8.33], [3.57, 12.48, 8.82], [5.38, 8.56, 9.21], [5.38, 11.04, 9.85], [3.61, 7.04, 10.19], [3.68, 9.64, 10.82], [3.61, 12.05, 11.36], [5.36, 8.09, 11.56], [3.62, 6.6, 12.67], [5.36, 10.48, 12.62], [5.36, 7.86, 13.82], [3.6, 11.91, 13.93], [3.59, 9.41, 14.27], [3.49, 6.93, 15.06], [5.41, 10.79, 15.3], [5.37, 8.38, 16.07], [3.58, 12.28, 16.45], [3.6, 9.85, 16.89], [3.61, 7.36, 17.54], [5.37, 11.31, 17.88], [5.38, 8.87, 18.49], [1.79, 6.39, 18.93], [3.58, 10.35, 19.38], [3.58, 7.9, 19.99], [5.37, 11.85, 20.35], [5.37, 9.38, 20.96], [5.37, 6.93, 21.43], [3.58, 10.85, 21.8], [3.58, 8.44, 22.53], [5.36, 12.39, 22.79], [1.87, 8.16, 11.73]]}, "notes_on_the_results": {"doubts": ["For Ag as an interstitial, or on a site beside an interstitial Cu atom, at the boundary: in this narrow cell it can travel through its periodic image, by a closed row of displaced atoms or by leaving a part of itself behind, which is no lone defect's route. Such forms, and the hops whose proposed paths do so, were set aside. ", "For Ag as an interstitial, or on a site beside an interstitial Cu atom, at the boundary: its highest hop along [2-30] moves 4 atoms at once, by 7.8 Å in all, in a cell only 8.4 Å wide, so its barrier may depend on that width."]}, "run_times": ["search for forms and paths on the learned potential PET-MAD, 30 runs (107 to 151 atoms): 2 to 5,897 s each on 8 vCPUs (AMD EPYC, AMD EPYC 9755, Intel Xeon).", "search for forms and paths on the learned potential PET-MAD, 4 runs (149 to 151 atoms): 35 to 5,286 s each on 16 vCPUs (AMD EPYC, AMD EPYC 9755, Intel Xeon).", "force constants on the learned potential PET-MAD, from which DFT's optimiser starts, 59 runs (149 to 151 atoms): 42 to 117 s each on 8 vCPUs (AMD EPYC, AMD EPYC 9755, Intel Xeon).", "r²SCAN relaxations of forms, paths and saddles in the DFT code, 34 runs (149 to 151 atoms): 142 to 3,065 s each on 16 vCPUs (AMD EPYC, AMD EPYC 9755, Intel Xeon 6975P-C).", "r²SCAN single point, with a search for lower electronic states, in the DFT code, 2 runs (108 to 150 atoms): 371 to 1,206 s each on 16 vCPUs (AMD EPYC, AMD EPYC 9755).", "PBEsol stresses of the perfect crystal, for its lattice, in the DFT code (1 atoms): 4 s on 16 vCPUs (AMD EPYC).", "PBEsol single point, with a search for lower electronic states, in the DFT code (150 atoms): 592 s on 16 vCPUs (Intel Xeon 6975P-C).", "RPBE stresses of the perfect crystal, for its lattice, in the DFT code (1 atoms): 5 s on 16 vCPUs (AMD EPYC).", "RPBE single point, with a search for lower electronic states, in the DFT code (150 atoms): 492 s on 16 vCPUs (Intel Xeon 6975P-C).", "r²SCAN relaxations of forms, paths and saddles in the DFT code, 36 runs (149 to 151 atoms): 9 to 48 s each on one H100.", "r²SCAN single point, with a search for lower electronic states, in the DFT code, 20 runs (149 to 151 atoms): 46 to 62 s each on one H100.", "PBEsol single point, with a search for lower electronic states, in the DFT code, 8 runs (149 to 151 atoms): 23 to 35 s each on one H100.", "RPBE single point, with a search for lower electronic states, in the DFT code, 8 runs (149 to 151 atoms): 24 to 41 s each on one H100.", "r²SCAN single point, with a search for lower electronic states, in the DFT code, 6 runs (107 to 150 atoms): 30 to 49 s each on one H200.", "PBEsol single point, with a search for lower electronic states, in the DFT code (150 atoms): 27 s on one H200.", "RPBE single point, with a search for lower electronic states, in the DFT code (150 atoms): 25 s on one H200.", "r²SCAN relaxations of forms, paths and saddles in the DFT code, 5 runs (107 to 108 atoms): 112 to 217 s each on 8 vCPUs (AMD EPYC).", "PBEsol single point, with a search for lower electronic states, in the DFT code, 4 runs (107 to 108 atoms): 311 to 349 s each on 8 vCPUs (AMD EPYC).", "RPBE single point, with a search for lower electronic states, in the DFT code, 4 runs (107 to 108 atoms): 305 to 349 s each on 8 vCPUs (AMD EPYC)."]}